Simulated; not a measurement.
{"formula": "SrAl2Ge2", "space_group": "P-3m1", "property": "core-level shift in X-ray photoemission", "of": {"line": "Sr 3d", "reference": "strontium, in space group 225"}, "method": {"name": "r²SCAN without spin–orbit coupling, with a core electron lifted to the Fermi level on one atom in a supercell of 45 atoms, and the valence electrons relaxed (ΔSCF). Our own script subtracts the reference crystal's result", "program": "VASP 6.6.1", "known_error": "In our tests on 43 lines of metals it missed the measured shifts by 0.3 eV on average, and Pd's and Pt's in intermetallics were about 0.6 too high."}, "notes": ["A positive shift is a higher binding energy than the reference's. The initial-state part is from the level's depth in the ground state, and the screening part is positive where the hole is screened less well than in the reference. Satellites, vibrations and surfaces are left out.", "The level's depth is from the crystal's own cell, and the screening part from two runs of the supercell with the same settings, with the hole and without. There the hole's atom is a species of its own, and the others may have softer PAW files.", "The reference was calculated at its measured structure."], "caution": "The crystal's structure or ground state is in some doubt; see the notes after the results.", "values": {"binding_energy_from_the_fermi_level_eV": 133.52, "binding_energy_shift_eV": -0.68, "initial_state_part_eV": -1.12, "screening_part_eV": 0.44, "counted_from": "the Fermi level", "reference_counted_from": "the Fermi level"}, "structure": {"cell": {"a": 4.226, "c": 7.472}, "sites": [["Sr", "1a", 0, 0, 0], ["Al", "2d", "1/3", "2/3", 0.3762], ["Ge", "2d", "1/3", "2/3", 0.7265]], "relaxed_in": "r²SCAN", "starting_structure": "a calculated one from the Materials Project"}, "ground_state": {"method": "r²SCAN", "program": "our DFT code", "energy_above_hull_meV_per_atom": 0, "magnetic_order": "none"}, "notes_on_the_results": {"notes": ["The remaining notes are on the crystal's structure and ground state.", "Learned potentials relaxed some other structures of this formula and put them higher, and DFT didn't calculate them, so one may still be lower.", "The ground state's bands, in r²SCAN, touch or overlap only slightly, and that functional can close a real gap."]}, "run_times": {"this_property": ["VASP, r²SCAN ground state with its core levels, 2 runs: 19 s (1 atom, 16×16×16 k-mesh) and 46 s (5 atoms, 972 k-points) on 16 vCPUs.", "VASP, r²SCAN ΔSCF core-level binding energy from a ground state and a core-hole run, 2 runs: 6.1 min (45 atoms, 3×3×3 k-mesh) and 13 min (27 atoms, 16 k-points) on 16 vCPUs.", "Together these used 5.3 vCPU-hours.", "Its runs, timed or not, include those on its reference."]}}